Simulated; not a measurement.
{"formula": "NiPtGeO6", "space_group": "P-31c", "property": "Bader charges", "method": {"name": "r²SCAN+U (U = 2.4 eV on Ni), with Bader's analysis of the density", "program": "our DFT code", "known_error": "In our tests on over 100 crystals, our DFT code's and VASP's mean charges of an element differed by 0.01 e in the median, and by about 0.3 e at most, in perchlorates, where our DFT code's match a calculation with all the electrons."}, "notes": ["A Bader charge is not an oxidation state: in a salt it's usually smaller, and in an alloy it also counts how the atoms share the space.", "Our own script averages the atoms' charges, and gives any maximum of the density on a bond between two like atoms of a non-metal or metalloid to those atoms.", "Electrons between the atoms, as in an electride, count as an atom's unless the density has a maximum there.", "The values leave out spin–orbit coupling.", "The remaining notes are on the crystal's structure and ground state.", "The magnetic orders were compared without spin–orbit coupling, which is strong on Pt, and can change which is lowest.", "r²SCAN+U can choose the wrong magnetic order, or give one to a crystal that really has none."], "caution": "The crystal's structure or ground state is in some doubt; see the notes after the results.", "values": {"mean_charges_e": {"Ni": 1.46, "Pt": 1.85, "Ge": 2.53, "O": -0.97}, "mean_basin_volumes_Å3": {"Ni": 8.8, "Pt": 11.7, "Ge": 6.0, "O": 11.0}}, "structure": {"cell": {"a": 5.021, "c": 8.45}, "sites": [["Ni", "2b", 0, 0, 0], ["Pt", "2c", "1/3", "2/3", 0.25], ["Ge", "2d", "2/3", "1/3", 0.25], ["O", "12i", 0.0121, 0.353, 0.6309]], "relaxed_in": "r²SCAN+U (U = 2.4 eV on Ni)", "starting_structure": "a calculated one from the Alexandria database"}, "ground_state": {"method": "r²SCAN+U", "program": "our DFT code", "energy_above_hull_meV_per_atom": 113, "magnetic_order": "ferromagnetic"}, "notes_on_the_results": {"notes": ["The remaining notes are on the crystal's structure and ground state.", "The Ni ions lie on a symmetry axis and, by a rough count from the net moment, may have their d level partly filled. Uniform strains that split it led to no clearly lower state, but no run started from a Jahn–Teller distortion that alternates from ion to ion. So r²SCAN+U could have missed a gap that needs such a distortion, or an order of the orbitals or charges.", "The crystal comes out as a metal with its U, which suits insulators: a U favours moments, and an order of charges or orbitals that would open a gap can be missed."]}, "run_times": {"this_property": ["Our DFT code, r²SCAN+U single point with Bader charges (18 atoms, 600 k-points, spin-polarised): 43 s on 16 vCPUs (AMD EPYC)."]}}